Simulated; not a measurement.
{"formula": "Ni2Pt6Ga", "space_group": "P4_2/mnm", "property": "plasma frequency and Fermi velocity", "method": {"name": "r²SCAN", "program": "The DFT code and BoltzTraP2 26.3.1", "known_error": "In our tests on 28 metals, its plasma frequencies missed the measured ones by 13% in the median and were mostly too high, most of all in the magnets Fe and FeSn, at 1.7 and 2.6 times the measured."}, "notes": ["BoltzTraP2 interpolated the bands from 3666 irreducible k-points. The sums over the Fermi surface are at 300 K, without spin–orbit coupling. The plasma frequency is Drude's, unscreened. All electrons are taken to have one mean free path λ, which isn't calculated. Correlations that make electrons heavier are left out.", "These are the figures of the magnetic order that is given, and can change much with that order.", "The remaining notes are on the crystal's structure and ground state.", "r²SCAN can give a metal moments that are too large, or that the real one lacks, and can choose the wrong order."], "structure": {"cell": {"a": 8.062, "c": 3.917}, "sites": [["Ni", "4f", 0.3199, 0.3199, 0], ["Pt", "4g", 0.3529, 0.6471, 0], ["Pt", "8i", 0.0085, 0.675, 0], ["Ga", "2a", 0, 0, 0]], "relaxed_in": "r²SCAN", "starting_structure": "a calculated one from the Alexandria database"}, "values": {"plasma_frequency_eV": 4.26, "rms_fermi_velocity_1e5_m_per_s": 3.8, "resistivity_times_mean_free_path_1e-16_ohm_m2": 11.4, "lowest_plasma_frequency_eV": 4.22, "highest_plasma_frequency_eV": 4.34, "resistivity_times_mean_free_path_along_best_axis_1e-16_ohm_m2": 10.1, "resistivity_times_mean_free_path_along_worst_axis_1e-16_ohm_m2": 12.1, "spin_polarisation_of_current_percent": -2}, "ground_state": {"method": "r²SCAN", "program": "dft", "energy_above_hull_meV_per_atom": 18, "magnetic_order": "ferromagnetic"}, "notes_on_the_results": {"notes": ["The plasma frequency is 4.22 eV in the ab plane and 4.34 along c, with a root mean square of 4.26.", "The resistivity times λ is 12.1 × 10⁻¹⁶ Ω m² in the ab plane and 10.1 along c, with a harmonic mean of 11.4.", "The mean plasma frequency is 2.98 eV for the majority spin and 3.04 eV for the minority spin, which add in squares. In these sums the two spins have 0.24 and 0.44 states per eV and atom, with root-mean-square velocities of 4.47 and 3.37 × 10⁵ m/s. With one relaxation time, the current's spin polarisation is 2%, in favour of the minority spin."]}, "run_times": {"this_property": ["r²SCAN single point with band energies, 33 runs (18 atoms, 324 k-points, spin-polarised): from 42 s (bands at 42 k-points) to 2.1 min (bands at 282 k-points) on 16 vCPUs, summing to 46 min.", "BoltzTraP2, band interpolation and Boltzmann transport, 5 runs (18 atoms): from 7 s (26 bands, 42 irreducible k-points) to 22 s (26 bands, 1,377 irreducible k-points) on 4 vCPUs (AMD EPYC), summing to 56 s.", "BoltzTraP2, band interpolation and Boltzmann transport (18 atoms, 26 bands, 3,666 irreducible k-points): 66 s on 32 vCPUs (AMD EPYC).", "Together these used 13 vCPU-hours."]}}